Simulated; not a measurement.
{"formula": "TiCrFe", "space_group": "Amm2", "property": "electric field gradients and quadrupole couplings", "method": {"name": "r²SCAN", "program": "dft", "known_error": "In our tests on 74 crystals, none a known magnet or with a U, 83 quadrupole couplings lay typically 10% from the measured ones, but small ones can be far off, and in four salts with nearly degenerate d orbitals Fe's Mössbauer splittings were mostly 1.6 to 3 times too large."}, "notes": ["The gradients are for atoms at rest. Vzz is the tensor's principal value of largest size. A coupling is the size of eQVzz/h, for the isotope's tabulated quadrupole moment Q (Stone, IAEA, INDC(NDS)-0833, 2021). A site's number counts its element's sites in the structure's order.", "The gradients are those of the magnetic state, whose order, uneven filling of the orbitals or slight distortion can give a site a gradient or an asymmetry that the structure's symmetry forbids. Where it makes a site's atoms differ, the largest is given. An NQR line leaves out the hyperfine field of that order, which would split it.", "The remaining notes are on the crystal's structure and ground state.", "r²SCAN puts the magnetic metals Cr, Fe and Co too low in energy beside many of their compounds, so one that has been made can seem unstable, most of all where that element is among its competing phases.", "r²SCAN can give a metal moments that are too large, or that the real one lacks, and can choose the wrong order."], "caution": "The crystal's structure or ground state is in some doubt; see the notes after the results.", "values": {"sites": {"Ti1": {"Vzz_1e21_V_per_m2": -0.72, "asymmetry": 0.2, "Vzz_axis": "towards a neighbouring Cr", "isotope": "49Ti", "quadrupole_coupling_size_MHz": 4.31, "highest_NQR_line_MHz": 0.919}, "Ti2": {"Vzz_1e21_V_per_m2": 0.51, "asymmetry": 0.13, "Vzz_axis": "at 78° to its shortest bond (to Cr)", "isotope": "49Ti", "quadrupole_coupling_size_MHz": 3.03, "highest_NQR_line_MHz": 0.649}, "Cr1": {"Vzz_1e21_V_per_m2": -3.16, "asymmetry": 0.09, "isotope": "53Cr", "quadrupole_coupling_size_MHz": 11.5, "highest_NQR_line_MHz": 5.74}, "Cr2": {"Vzz_1e21_V_per_m2": 1.84, "asymmetry": 0.46, "isotope": "53Cr", "quadrupole_coupling_size_MHz": 6.66, "highest_NQR_line_MHz": 3.44}, "Fe1": {"Vzz_1e21_V_per_m2": -2.25, "asymmetry": 0.26}, "Fe2": {"Vzz_1e21_V_per_m2": -3.69, "asymmetry": 0.32}, "Fe3": {"Vzz_1e21_V_per_m2": -4.13, "asymmetry": 0.12}}}, "structure": {"cell": {"a": 7.748, "b": 4.823, "c": 8.437}, "sites": [["Ti", "4c", 0.1885, 0, 0], ["Ti", "4c", 0.3096, 0, 0.3329], ["Cr", "4c", 0.2436, 0, 0.6675], ["Cr", "4d", 0, 0.2422, 0.2522], ["Fe", "2a", 0, 0, 0.4972], ["Fe", "2b", 0.5, 0, 0.8366], ["Fe", "4e", 0.5, 0.2461, 0.082]], "relaxed_in": "r²SCAN", "starting_structure": "a guess, made by putting other elements into another crystal's structure, and relaxing or resizing it with learned potentials"}, "ground_state": {"method": "r²SCAN", "program": "dft", "energy_above_hull_meV_per_atom": 154, "magnetic_order": "ferrimagnetic", "kind_of_order_is_decided_in_this_method": false}, "notes_on_the_results": {"notes": ["At Cr1, Cr2, Fe1, Fe2 and Fe3, a coarser mesh of k-points may change the gradient by up to a quarter, or by 0.04 × 10²¹ V/m² where it is small.", "The remaining notes are on the crystal's structure and ground state.", "The magnetic order is undecided, since the lowest states are too close to rank with confidence."]}, "run_times": {"this_property": ["r²SCAN single point with electric field gradients, 2 runs (12 atoms, spin-polarised): 84 s (600 k-points) and 2.5 min (1,296 k-points) on 16 vCPUs (AMD EPYC)."]}}